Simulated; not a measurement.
{"formula": "CaCO3", "space_group": "R-3c", "property": "the electronic and static permittivities, Born charges and optical vibrations at Γ", "method": {"name": "the dielectric response, starting from the crystal as relaxed in PBE+D3", "program": "our DFT code", "run_in": "PBE+D3", "as_run": ["Our DFT code calculated the response to a field and the vibrations at Γ by perturbation theory in PBE+D3, for the relaxed crystal."], "by_quantity": ["birefringence: PBE+D3, of the electrons alone, at long wavelengths; in size", "refractive index: PBE+D3, of the electrons alone, at long wavelengths"], "in_general": "Perturbation theory gives the electronic permittivity and, except in most magnets, the Born charges. Where it can't take the ground state's functional, another stands in. Harmonic vibrations give the ions' part. Against measurements, r²SCAN's electronic permittivity was typically 5% off (HSE06's 2%), at worst 31% high or 66% low, and the top frequency 3%. Across 120 crystals, r²SCAN's static permittivity was typically 4% off below 20, and 21% above. Our DFT code gives the electrons' response and force constants. A repeat uses VASP. Our own scripts take slopes where runs give only forces or Berry phases, impose symmetry and sum rules, find the modes, and apply Gonze and Lee's formulas."}, "notes": ["Our DFT code calculated the response to a field and the vibrations at Γ by perturbation theory in PBE+D3, for the relaxed crystal."], "values": {"electronic_permittivity": 2.75, "static_permittivity": 8.7, "refractive_index": 1.658, "birefringence": 0.19, "lowest_optical_vibration_at_Γ_in_cm⁻¹": 103, "highest_vibration_at_Γ_without_the_longitudinal_shift_in_cm⁻¹": 1408, "highest_vibration_at_Γ_with_the_longitudinal_shift_in_cm⁻¹": 1521}, "structure": {"cell": {"a": 5.023, "c": 16.965}, "sites": [["Ca", "6b", 0, 0, 0], ["C", "6a", 0, 0, 0.25], ["O", "18e", 0.2576, 0, 0.25]], "relaxed_in": "PBE+D3", "starting_structure": "a measured one from the Crystallography Open Database"}, "notes_on_the_results": {"notes": ["Electronic permittivity ε∞, with the ions held: 2.95 in the plane of a and b and 2.34 along c, with a mean of 2.75. Well below the gap and above the vibrations, the mean gives a refractive index of 1.658, and the birefringence is 0.190, with the lower index for a field along c.", "Born charges in e, as means over directions: Ca +2.50, C +2.24 (principal values +0.26, +3.23 and +3.23), O −1.58 (principal values −2.61, −1.34 and −0.78).", "Static permittivity, with the ions free and the cell held: 9.13 in the plane of a and b and 7.70 along c, with a mean of 8.65. Of the 5.90 that the ions add to the mean, 1.53 comes from the vibration at 107 cm⁻¹ (kinetic energy 71% O and 27% Ca), 1.46 from that at 285 cm⁻¹ (52% O and 43% Ca) and 1.16 from that at 103 cm⁻¹ (78% O and 20% Ca). The polar vibrations' mean frequency, weighted by what each adds and taken over inverse squares, is 144 cm⁻¹.", "Optical vibrations at Γ, without the longitudinal shift, run from 103 to 1408 cm⁻¹, and number 27. The lowest one's kinetic energy is 78% O and 20% Ca, and the highest one's 74% C and 26% O. With the field that a long polar wave brings, the highest frequency in any direction is 1521 cm⁻¹."]}, "run_times": {"this_calculation": ["Our DFT code, PBE+D3 DFPT Γ-point phonons, permittivity and Born charges with their ground state (10 atoms, 108 k-points): 50 s on 4 vCPUs (AMD EPYC)."]}}